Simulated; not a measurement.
{"formula": "Na2Te", "space_group": "Fm-3m", "property": "spin–orbit splittings at the band edges", "method": {"name": "r²SCAN with spin–orbit coupling", "program": "dft", "known_error": "In our tests on 11 semiconductors with no atom heavier than tellurium, r²SCAN's split-off energies were typically 5% under the measured ones (in Carrier and Wei, arXiv:cond-mat/0403409), while its gaps are usually too narrow, and its spin splittings have had only one test against measurement (Sakano et al., arXiv:1205.3005)."}, "notes": ["The bands, and so the gap, were made self-consistent with spin–orbit coupling, with no atom moved.", "The crystal has an inversion, which with time reversal keeps every level twofold, so no band's spins are split.", "The remaining notes are on the crystal's structure and ground state.", "The gap in r²SCAN+rVV10 is typically 20 to 30% too narrow, by our tests.", "With spin–orbit coupling a gap in r²SCAN+rVV10 is usually too narrow, so it needn't be nearer the real one than the gap without."], "caution": "The crystal's structure or ground state is in some doubt; see the notes after the results.", "values": {"r²SCAN_gap_without_the_coupling_eV": 2.71, "r²SCAN_gap_with_the_coupling_eV": 2.48, "valence_top_at": "Γ", "conduction_bottom_at": "Γ", "valence_split_off_energy_eV": 0.74, "valence_spin_splitting_meV": 0, "valence_spin_splitting_coefficient_α_eV_Å": 0, "conduction_spin_splitting_meV": 0, "conduction_spin_splitting_coefficient_α_eV_Å": 0}, "structure": {"cell": {"a": 7.24}, "sites": [["Na", "8c", 0.25, 0.25, 0.25], ["Te", "4a", 0, 0, 0]], "relaxed_in": "r²SCAN+rVV10", "starting_structure": "a measured one from the Crystallography Open Database"}, "ground_state": {"method": "r²SCAN+rVV10", "program": "dft", "energy_above_hull_meV_per_atom": 0, "magnetic_order": "none"}, "notes_on_the_results": {"notes": ["Without the coupling, the valence edge at Γ is a threefold level. With it, the edge there is fourfold, counting spins, and a twofold level lies 744 meV lower, which is the split-off energy.", "Without the coupling, the conduction edge isn't a threefold level that lies clear of the other bands, so it gets no split-off energy.", "The remaining notes are on the crystal's structure and ground state.", "Learned potentials relaxed some other structures of this formula and put them higher, and DFT didn't calculate them, so one may still be lower."]}, "run_times": {"this_property": ["r²SCAN single point, 2 runs (3 atoms): 2 s (5×5×5 k-mesh) and 3 s (432 k-points) on 4 vCPUs (AMD EPYC).", "r²SCAN single point with band energies, 2 runs (3 atoms, 5×5×5 k-mesh): 3 s (bands at 29 k-points) and 3 s (bands at 2 k-points) on 4 vCPUs (AMD EPYC).", "r²SCAN+SOC single point with band energies (3 atoms, 5×5×5 k-mesh, with a search for the band edges over many further k-points): 7 s on 4 vCPUs (AMD EPYC).", "Together these used 72 vCPU-seconds."]}}